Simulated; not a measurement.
{"formula": "ThOSe", "space_group": "P4/nmm", "property": "the band gap in LAK, TASK, mTASK or HLE17, semilocal stand-ins for a hybrid", "method": {"name": "a meta-GGA made for gaps, starting from the crystal as relaxed in r²SCAN", "program": "VASP 6.6.1", "settings": {"functional": "LAK"}, "run_in": "LAK", "in_general": "Each meta-GGA is self-consistent on the ground state's structure and magnetic order, without spin–orbit coupling. Against measured gaps, our mean signed errors for s–p semiconductors and for insulators over 4.5 eV were: TASK +0.1 and −0.5 eV, mTASK +0.4 and +0.5, LAK −0.2 and −2.4, HLE17 −0.3 and −1.7, and r²SCAN −0.6 and −2.5. All were low for oxides with empty d shells, and TASK averaged −0.7 in oxides and fluorides. VASP gives the levels, and our own scripts find the band edges. Any check in GPAW calls Libxc through a wrapper of our own for LAK and HLE17, and makes some of its PAW files afresh."}, "structure": {"origin_choice": 2, "cell": {"a": 4.038, "c": 7.071}, "sites": [["Th", "2c", 0.25, 0.25, 0.1876], ["O", "2a", 0.75, 0.25, 0], ["Se", "2c", 0.25, 0.25, 0.6384]], "relaxed_in": "r²SCAN", "starting_structure": "a measured one from the Crystallography Open Database"}, "values": {"band_gap_in_LAK_in_eV": 1.52, "excess_of_the_least_direct_gap_over_the_band_gap_in_LAK_in_eV": 0}, "notes_on_the_results": {"notes": ["Band gap in LAK, by VASP, on the structure that r²SCAN gave: 1.52 eV, direct, at Γ.", "Band gap in r²SCAN itself, by our DFT code in the ground state: 1.23 eV, direct, at Γ."]}, "run_times": {"this_calculation": ["VASP, LAK ground state and band-edge search (6 atoms, 72 k-points): 55 s on 16 vCPUs (AMD EPYC)."]}}